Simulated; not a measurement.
{"formula": "La2ScIr4Sb3", "space_group": "P-4m2", "property": "Bader charges", "method": {"name": "r²SCAN, with Bader's analysis of the density", "program": "our DFT code", "known_error": "In our tests on over 100 crystals, our DFT code's and VASP's mean charges of an element differed by 0.01 e in the median, and by about 0.3 e at most, in perchlorates, where our DFT code's match a calculation with all the electrons."}, "notes": ["Sites are numbered by element in the order of the structure's list, and are given only where an element's atoms differ by 0.05 e or more.", "A Bader charge is not an oxidation state: in a salt it's usually smaller, and in an alloy it also counts how the atoms share the space.", "Our own script averages the atoms' charges, and gives any maximum of the density on a bond between two like atoms of a non-metal or metalloid to those atoms.", "Electrons between the atoms, as in an electride, count as an atom's unless the density has a maximum there.", "The values leave out spin–orbit coupling."], "values": {"mean_charges_e": {"La": 1.59, "Sc": 1.52, "Ir": -1.28, "Sb": 0.14}, "charges_of_unlike_sites_e": {"Ir1": -0.87, "Ir2": -0.88, "Ir3": -1.68, "Sb1": -0.1, "Sb2": 0.26}, "mean_basin_volumes_Å3": {"La": 21.7, "Sc": 11.0, "Ir": 24.5, "Sb": 20.9}}, "structure": {"cell": {"a": 4.341, "c": 11.424}, "sites": [["La", "2g", 0, 0.5, 0.2564], ["Sc", "1a", 0, 0, 0], ["Ir", "1c", 0.5, 0.5, 0.5], ["Ir", "1d", 0, 0, 0.5], ["Ir", "2g", 0, 0.5, 0.86], ["Sb", "1b", 0.5, 0.5, 0], ["Sb", "2g", 0, 0.5, 0.6326]], "relaxed_in": "r²SCAN", "starting_structure": "a calculated one from the Alexandria database"}, "ground_state": {"method": "r²SCAN", "program": "our DFT code", "energy_above_hull_meV_per_atom": 95, "magnetic_order": "none"}, "run_times": {"this_property": ["Our DFT code, r²SCAN single point with Bader charges (10 atoms, 384 k-points): 37 s on 4 vCPUs (AMD EPYC)."]}}